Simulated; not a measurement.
{"formula": "Cs2MgH4", "space_group": "I4/mmm", "property": "lattice thermal conductivity", "of": {"temperature_K": 300}, "method": {"name": "the phonons' Boltzmann equation with three-phonon, four-phonon and isotope scattering, and wave-like tunnelling between branches, on forces from r²SCAN", "program": "The DFT code, phono3py 4.13 and FourPhonon 1.3, with our own scripts for the force constants", "known_error": "In our test of r²SCAN near 300 K on 7 crystals with such strongly damped phonons, it was typically a factor of 1.4 from the measured value, and mostly too low. None of those was a metal or a magnet, or held hydrogen."}, "notes": ["The conductivity is a mean over directions, for the perfect lattice as it is at 0 K, whether or not that survives to this temperature.", "The force constants were fitted to the forces in 98 randomly displaced supercells, with Born charges found by perturbation theory with r²SCAN.", "The strongest bonds set the cubic forces' share, which says little of a loosely held atom.", "The carriers' medians are weighted by the heat that each mode carries, and that of the free path needn't be the product of the other two. These medians follow whichever modes still carry the heat, so more scattering can raise them.", "The carriers' speed along a direction is only its part that way, and the figures that name no direction are of the mean.", "Branches are counted from the lowest at each wavevector.", "The phonons' mesh has 1,690 wavevectors, and a listed mode's share of the heat is that of all its equivalent wavevectors together. The modes nearest Γ also stand for the longer waves that the mesh misses, so their shares, and those of the lowest frequencies, depend on the mesh.", "Tunnelling between branches is in the conductivity, and is left out of the shares of the heat and of the medians.", "Hydrogen's zero-point motion is large, and its effect on the force constants is left out. In our test, r²SCAN gave LiH 1.5 times its measured conductivity, and NaH 3 times a pressed pellet's.", "Wavevectors q are in the reciprocal axes of the conventional cell.", "The remaining notes are on the crystal's structure and ground state.", "The measured crystal that matches it was made under high pressure, and may be only metastable at normal pressure.", "The gap in r²SCAN is typically 20 to 30% too narrow, by our tests."], "caution": "Some of these results are doubtful; see the notes after them.", "values": {"conductivity_W_per_m_K": 4.8, "conductivity_by_axis_W_per_m_K": {"a": 6.4, "b": 6.4, "c": 1.7}, "isotopically_pure_conductivity_W_per_m_K": 4.9, "conductivity_in_100_nm_grains_W_per_m_K": 3.2, "conductivity_by_axis_within_one_100_nm_grain_W_per_m_K": {"a": 4.2, "b": 4.2, "c": 1.2}, "frequency_below_which_heat_is_carried_in_100_nm_grains_cm-1": {"50%": 47, "90%": 193}, "percent_of_heat_by_the_lowest_three_branches_in_100_nm_grains": 73, "lattice_thermal_diffusivity_mm2_per_s": 3.6, "isochoric_heat_capacity_MJ_per_m3_K": 1.33, "heat_carriers": {"median_free_path_nm": 51, "median_speed_km_per_s": 1.8, "median_lifetime_ps": 26, "percent_of_heat_capacity_that_carries_half_the_heat": 2.6}, "heat_carriers_along_the_best_direction": {"median_speed_km_per_s": 1.5, "median_lifetime_ps": 26, "percent_of_heat_capacity_that_carries_half_the_heat": 1.7}, "heat_carriers_along_the_worst_direction": {"median_speed_km_per_s": 0.83, "median_lifetime_ps": 31, "percent_of_heat_capacity_that_carries_half_the_heat": 0.8}, "frequency_below_which_heat_is_carried_cm-1": {"50%": 44, "90%": 75}, "percent_of_heat_by_frequency_cm-1": {"0 to 25": 19, "25 to 50": 46, "50 to 75": 25, "75 to 100": 1, "100 to 125": 0, "125 to 150": 0, "150 to 175": 0, "175 to 200": 3, "200 to 225": 3, "over 225": 3}, "percent_of_heat_by_branch": {"1": 26, "2": 29, "3": 26, "4": 2, "5": 5, "6": 3, "7 to 21": 9}, "modes_that_carry_the_most_heat": [{"branch": 3, "at": "q = (1/13, 0, 1/5)", "equivalent_wavevectors": 8, "frequency_cm-1": 21, "speed_km_per_s": 2.8, "lifetime_ps": 52, "percent_of_heat": 2.2}, {"branch": 3, "at": "q = (1/13, 1/13, 1/5)", "equivalent_wavevectors": 8, "frequency_cm-1": 32, "speed_km_per_s": 3.3, "lifetime_ps": 41, "percent_of_heat": 2.1}, {"branch": 3, "at": "q = (2/13, 1/13, 1/5)", "equivalent_wavevectors": 16, "frequency_cm-1": 46, "speed_km_per_s": 2.8, "lifetime_ps": 32, "percent_of_heat": 2.0}, {"branch": 2, "at": "q = (1/13, 0, 1/5)", "equivalent_wavevectors": 8, "frequency_cm-1": 18, "speed_km_per_s": 2.6, "lifetime_ps": 52, "percent_of_heat": 1.7}, {"branch": 3, "at": "q = (2/13, 1/13, 2/5)", "equivalent_wavevectors": 16, "frequency_cm-1": 47, "speed_km_per_s": 2.5, "lifetime_ps": 31, "percent_of_heat": 1.5}, {"branch": 3, "at": "q = (1/13, 0, 0)", "equivalent_wavevectors": 4, "frequency_cm-1": 19, "speed_km_per_s": 3.1, "lifetime_ps": 42, "percent_of_heat": 1.3}, {"branch": 3, "at": "q = (1/13, 1/13, 0)", "equivalent_wavevectors": 4, "frequency_cm-1": 31, "speed_km_per_s": 3.5, "lifetime_ps": 40, "percent_of_heat": 1.2}, {"branch": 3, "at": "q = (1/13, 1/13, 2/5)", "equivalent_wavevectors": 8, "frequency_cm-1": 35, "speed_km_per_s": 2.8, "lifetime_ps": 37, "percent_of_heat": 1.2}], "heat_capacity_weighted_anharmonic_linewidth_percent_of_frequency": 5.3, "cubic_forces_at_classical_thermal_displacements_percent_of_harmonic": 24, "four_phonon_percent_of_heat_carrying_phonons_scattering": 9, "tunnelling_percent_of_conductivity": 4}, "structure": {"cell": {"a": 4.291, "c": 14.844}, "sites": [["Cs", "4e", 0, 0, 0.3535], ["Mg", "2a", 0, 0, 0], ["H", "4c", 0, 0.5, 0], ["H", "4e", 0, 0, 0.1305]], "relaxed_in": "r²SCAN", "starting_structure": "a measured one, of the deuterated compound, from the Crystallography Open Database"}, "ground_state": {"method": "r²SCAN", "program": "dft", "energy_above_hull_meV_per_atom": 6, "magnetic_order": "none"}, "notes_on_the_results": {"notes": ["The conductivity would be 14% higher without four-phonon scattering, and 11% lower in the relaxation-time approximation.", "Our own correction for the longest sound waves, which phono3py's mesh samples poorly, gives 6% of the conductivity.", "The grains' walls are taken to scatter every phonon. The conductivity in grains includes 0.18 W/(m K) of tunnelling, which was calculated again with the walls' scattering added to the modes' widths. The values by axis within one grain include tunnelling.", "Tunnelling isn't calculated again for the mean values without four-phonon scattering and with one isotope of each element, but is held at 0.18 W/(m K).", "By the fitted force constants, the lowest optical mode at Γ is 62 cm⁻¹, moving the atoms mostly perpendicular to c, with 100% of its kinetic energy on Cs; and the lowest mode of the waves that double the cell, at the zone-boundary point q = (0, 0, 1), is 21 cm⁻¹, moving the atoms mostly perpendicular to c, with 90% of its kinetic energy on Cs. Under 40 cm⁻¹ the fit can be off by tens of cm⁻¹, and can hide a weak instability. A mode can be low because its atoms are heavy, so these shares needn't show which atom is held most loosely.", "At 300 K its phonons are strongly damped. Heat then also shifts their frequencies, which is left out, and can change the value by a third or more.", "A separate calculation of its harmonic spectrum, by frozen waves, found no imaginary mode at its own wavevectors."]}, "run_times": {"this_property": ["Drawing of randomly displaced supercells: 1 s on 4 vCPUs (AMD EPYC).", "r²SCAN single point, 90 runs: from 7 s (21 atoms, 12 k-points) to 25 s (35 atoms, 2×2×2 k-mesh) on 4 vCPUs, summing to 19 min.", "r²SCAN single point, 12 runs: from 6 s (21 atoms, 36 k-points) to 10 s (35 atoms, 3×3×3 k-mesh) on 16 vCPUs (AMD EPYC), summing to 91 s.", "r²SCAN DFPT permittivity and Born charges with their ground state (7 atoms, 64 k-points, further k-points of its own for the field's response): 14 s on 4 vCPUs (AMD EPYC).", "phono3py and FourPhonon, phonon Boltzmann transport with three-phonon scattering and randomly sampled four-phonon processes, after a fit of force constants to given forces (7 atoms, 1,690 three-phonon q-points): 4.5 min on 16 vCPUs (AMD EPYC).", "Together these used 2.9 vCPU-hours."]}}